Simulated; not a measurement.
{"formula": "MgHg2CdSe4", "space_group": "I-42m", "property": "phonon spectrum", "method": {"name": "harmonic phonons by finite displacements in r²SCAN+rVV10", "program": "The DFT code for the forces and phonopy 4.13 for the interpolation, with our own scripts for the force constants and sums", "known_error": "In our tests of r²SCAN on insulators without moments, the highest optical frequency at Γ, without any longitudinal shift, was typically 1.3% from the measured one (91 crystals) and the entropy at 298 K 1.2% (62), with nine in ten within about 6 and 4%, but one soft polar mode was 30% too low."}, "notes": ["The force constants are from frozen waves at 4 distinct wavevectors, on a superlattice that is at least 12 Å across.", "The LO–TO splitting is from Born charges and ε∞ found by perturbation theory with r²SCAN.", "The optical frequencies at Γ are without the shift of the longitudinal modes.", "The sums over the modes are given whether or not the crystal survives to each temperature, and leave out anharmonicity and thermal expansion.", "An instability between the calculated wavevectors could be missed, as could a weak one to a uniform strain.", "The Debye temperature is that of a Debye spectrum with the same mean frequency, and can lie far from the usual one, which rests on the sound waves.", "The dispersion's lines are in the reciprocal axes of the conventional cell, and run from Γ up to the wave that doubles the primitive cell. A point with * is interpolated, which is least sure for the lowest branches, and can make a real mode imaginary. At ζ = 0 the longitudinal modes have their shift for that direction.", "Wavevectors q are in the reciprocal axes of the conventional cell.", "The values leave out spin–orbit coupling.", "The remaining notes are on the crystal's structure and ground state.", "Without spin–orbit coupling, a narrow gap in r²SCAN+rVV10 of a compound of Sb, Te, Hg or Tl can be too wide as well as too narrow."], "caution": "Some of these results are doubtful; see the notes after them.", "values": {"has_imaginary_modes": null, "highest_frequency_cm-1": 294, "optical_frequencies_at_gamma_cm-1": [20, 26, 26, 46, 46, 62, 118, 129, 129, 151, 151, 163, 167, 172, 174, 180, 180, 181, 280, 281, 281], "highest_longitudinal_frequency_at_gamma_cm-1": 294, "frequencies_at_zone_boundary_cm-1": {"q = (0, 0, 1)": [8, 21, 21, 27, 27, 47, 47, 51, 67, 111, 139, 139, 149, 149, 167, 172, 173, 174, 178, 178, 185, 283, 283, 294], "q = (1/2, 1/2, 0)": [18, 21, 21, 30, 34, 40, 42, 51, 93, 120, 124, 127, 146, 149, 162, 165, 174, 176, 178, 183, 186, 282, 283, 287], "q = (1/2, 0, 1/2)": [25, 26, 29, 31, 34, 40, 60, 63, 84, 111, 123, 126, 158, 158, 161, 163, 169, 176, 179, 185, 187, 275, 286, 290]}, "dispersion_cm-1": {"(ζ, 0, 0)": {"ζ = 0": [0, 0, 0, 20, 26, 29, 46, 48, 62, 118, 129, 135, 151, 163, 167, 169, 172, 174, 180, 181, 184, 280, 281, 293], "ζ = 1/4*": [18, 18, 24, 28, 37, 41, 46, 51, 63, 121, 126, 128, 153, 161, 166, 168, 170, 175, 179, 183, 184, 276, 283, 292], "ζ = 1/2*": [23, 24, 30, 31, 35, 39, 58, 65, 82, 113, 121, 127, 156, 159, 160, 165, 169, 176, 178, 185, 187, 275, 286, 290], "ζ = 3/4*": [16, 27, 28, 30, 33, 41, 54, 58, 77, 113, 128, 135, 151, 152, 166, 167, 172, 174, 174, 185, 186, 282, 286, 288], "ζ = 1": [8, 21, 21, 27, 27, 47, 47, 51, 67, 111, 139, 139, 149, 149, 167, 172, 173, 174, 178, 178, 185, 283, 283, 294]}, "(ζ, ζ, 0)": {"ζ = 0": [0, 0, 0, 20, 26, 29, 46, 48, 62, 118, 129, 135, 151, 163, 167, 169, 172, 174, 180, 181, 184, 280, 281, 293], "ζ = 1/8*": [13, 18, 18, 27, 29, 38, 44, 49, 63, 120, 129, 129, 151, 162, 167, 169, 172, 175, 177, 183, 186, 278, 282, 293], "ζ = 1/4*": [18, 20, 29, 31, 37, 39, 43, 59, 71, 119, 123, 128, 150, 158, 164, 168, 171, 175, 179, 184, 186, 277, 284, 290], "ζ = 3/8*": [19, 21, 24, 31, 35, 41, 47, 51, 88, 116, 126, 127, 149, 151, 164, 165, 169, 178, 181, 183, 184, 280, 286, 286], "ζ = 1/2": [18, 21, 21, 30, 34, 40, 42, 51, 93, 120, 124, 127, 146, 149, 162, 165, 174, 176, 178, 183, 186, 282, 283, 287]}, "(0, 0, ζ)": {"ζ = 0": [0, 0, 0, 20, 26, 26, 46, 46, 62, 129, 129, 132, 151, 151, 163, 167, 172, 180, 180, 181, 188, 281, 281, 294], "ζ = 1/4*": [10, 10, 19, 22, 28, 28, 45, 45, 61, 130, 130, 130, 151, 151, 163, 168, 172, 180, 180, 180, 188, 281, 281, 294], "ζ = 1/2*": [15, 17, 17, 31, 31, 41, 42, 42, 58, 123, 134, 134, 151, 151, 164, 170, 173, 177, 179, 179, 187, 282, 282, 294], "ζ = 3/4*": [11, 20, 20, 30, 30, 45, 45, 51, 61, 115, 137, 137, 150, 150, 166, 172, 174, 174, 178, 178, 186, 283, 283, 294], "ζ = 1": [8, 21, 21, 27, 27, 47, 47, 51, 67, 111, 139, 139, 149, 149, 167, 172, 173, 174, 178, 178, 185, 283, 283, 294]}}, "density_of_states": {"bin_width_cm-1": 20, "percent_of_modes": [3, 19, 11, 3, 2, 4, 9, 9, 20, 9, 0, 0, 0, 3, 10]}, "mean_frequency_cm-1": 130, "mean_frequency_by_element_cm-1": {"Mg": 247, "Hg": 58, "Cd": 98, "Se": 144}, "debye_temperature_of_the_mean_frequency_K": 249, "widest_gap_cm-1": 87, "branch_groups": [{"branches": 9, "range_cm-1": [0, 94], "kinetic_energy_percent": {"Hg": 52, "Se": 26, "Cd": 19}}, {"branches": 3, "range_cm-1": [111, 139], "kinetic_energy_percent": {"Se": 57, "Hg": 23, "Cd": 11}}, {"branches": 9, "range_cm-1": [146, 188], "kinetic_energy_percent": {"Se": 82, "Cd": 10}}, {"branches": 3, "range_cm-1": [275, 294], "kinetic_energy_percent": {"Mg": 81, "Se": 19}}], "zero_point_energy_meV_per_atom": 24.1, "vibrational_free_energy_meV_per_atom": {"50 K": 22, "100 K": 14, "200 K": -16, "298 K": -57, "600 K": -225, "1000 K": -508}, "vibrational_entropy_J_per_K_mol_atoms": {"50 K": 10.5, "100 K": 20.7, "200 K": 35.1, "298 K": 44.4, "600 K": 61.4, "1000 K": 74.1}, "isochoric_heat_capacity_J_per_K_mol_atoms": {"50 K": 11.3, "100 K": 18.2, "200 K": 22.7, "298 K": 23.9, "600 K": 24.7, "1000 K": 24.8}, "isochoric_specific_heat_at_298_K_J_per_g_K": 0.224, "mean_on_site_force_constant_N_per_m": {"Mg": 96, "Hg": 68, "Cd": 88, "Se": 113}, "rms_displacement_along_one_axis_at_298_K_Å": null, "rms_displacement_along_one_axis_at_0_K_Å": null, "rms_displacement_by_axis_at_298_K_Å": null}, "structure": {"cell": {"a": 6.097, "c": 12.075}, "sites": [["Mg", "2a", 0, 0, 0], ["Hg", "4d", 0, 0.5, 0.25], ["Cd", "2b", 0, 0, 0.5], ["Se", "8i", 0.2445, 0.2445, 0.1208]], "relaxed_in": "r²SCAN+rVV10", "starting_structure": "a calculated one from the Alexandria database"}, "ground_state": {"method": "r²SCAN+rVV10", "program": "dft", "energy_above_hull_meV_per_atom": 28, "magnetic_order": "none"}, "notes_on_the_results": {"notes": ["The zone's boundary is listed only where a wave doubles the cell. The softest mode there has 85% of its kinetic energy on Hg and 15% on Se, and moves the atoms mostly along c. Hg moves furthest.", "A mode at Γ or on the zone's boundary is too soft, beside the calculation's noise, to be sure of its frequency or that it's real, so the displacements are unsettled and may be far off, and the sums at 50 to 200 K are less sure than the rest."]}, "run_times": {"this_property": ["r²SCAN+rVV10 single point (8 atoms, 256 k-points): 24 s on 4 vCPUs (AMD EPYC).", "r²SCAN+rVV10 single point, 34 runs: from 16 s (8 atoms, 256 k-points) to 48 s (16 atoms, 128 k-points) on 16 vCPUs (AMD EPYC), summing to 19 min.", "r²SCAN DFPT permittivity and Born charges with their ground state (8 atoms, 200 k-points, further k-points of its own for the field's response): 44 s on 16 vCPUs (AMD EPYC).", "phonopy, phonon spectrum and thermal properties from given force constants (8 atoms): 2 s on 4 vCPUs (AMD EPYC).", "phonopy, phonon density of states from given force constants (8 atoms): 2 s on 4 vCPUs (AMD EPYC).", "phonopy, phonon dispersion from given force constants (8 atoms): 2 s on 4 vCPUs (AMD EPYC).", "Together these used 5.2 vCPU-hours."]}}